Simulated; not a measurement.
{"formula": "La2Mn3IrSi4", "space_group": "P-4m2", "property": "Mössbauer parameters", "of": {"nucleus": "193Ir"}, "method": {"name": "r²SCAN", "program": "dft", "known_error": "These runs use the DFT code's usual PAW data, as the ground state did."}, "notes": ["The hyperfine field rests on the calculated magnetic order, leaves out its orbital and dipolar parts, which can be as large, and isn't given as a value. It has hardly been tested at this nucleus, and may be several times off.", "Spin–orbit coupling is left out, which can move the gradients at and beside Ir. In our tests it moved some heavy elements' by next to nothing, and Bi's in Bi₂Se₃ by over half.", "The gradients are those of the magnetic state, whose order, uneven filling of the orbitals or slight distortion can give a site a gradient or an asymmetry that the structure's symmetry forbids.", "The remaining notes are on the crystal's structure and ground state.", "r²SCAN can give a metal moments that are too large, or that the real one lacks, and can choose the wrong order."], "values": {"sites": {"Ir": {"isomer_shift_mm_per_s": 0.18, "quadrupole_splitting_mm_per_s": -0.61, "Vzz_1e21_V_per_m2": -3.97, "asymmetry": 0, "Vzz_axis": "along c", "contact_hyperfine_field_T": null}}}, "structure": {"cell": {"a": 4.171, "c": 10.461}, "sites": [["La", "2g", 0, 0.5, 0.2539], ["Mn", "1a", 0, 0, 0], ["Mn", "1b", 0.5, 0.5, 0], ["Mn", "1c", 0.5, 0.5, 0.5], ["Ir", "1d", 0, 0, 0.5], ["Si", "2g", 0, 0.5, 0.6228], ["Si", "2g", 0, 0.5, 0.8647]], "relaxed_in": "r²SCAN", "starting_structure": "a calculated one, made by putting other elements into a structure from the Materials Project or the Crystallography Open Database and relaxing it with the learned potential PET-OMat"}, "ground_state": {"method": "r²SCAN", "program": "dft", "energy_above_hull_meV_per_atom": 8, "magnetic_order": "ferrimagnetic"}, "notes_on_the_results": {"notes": ["The parameters are for atoms at rest. Velocities are for the γ ray of 73 keV. The splitting has the sign of eQVzz, for the ground level's tabulated quadrupole moment Q of +751 mb (Stone, IAEA, INDC(NDS)-0833, 2021).", "At Ir the calculation gives a contact hyperfine field of −6.2 T, counted as positive along the crystal's net spin moment.", "By Löwdin's projections in the DFT code, Ir's d orbitals hold 8.09 electrons, and dxy + dx²−y² − (dxz + dyz)/2 − dz² is −0.07, with z along the axis of Vzz. These counts move charge from anions to cations, so they compare only between sites with like neighbours, and to about 0.03 electron. A positive imbalance makes Vzz more positive, but uneven p orbitals, which aren't counted, often outweigh it.", "The isomer shift is against Ir metal, from the density at the nucleus by a straight line that is fitted to the measured shifts of 7 sites. So few sites make the known error itself unsure, and five of them are complex ions, which we calculated in salts of our own choice."]}, "run_times": {"this_property": ["r²SCAN single point with electric field gradients (10 atoms, 2,250 k-points, spin-polarised): 2.8 min on 16 vCPUs (Intel Xeon).", "r²SCAN single point with electric field gradients on a coarser k-mesh as a check (10 atoms, 968 k-points, spin-polarised): 1.8 min on 4 vCPUs (Intel Xeon).", "r²SCAN single point (10 atoms, 486 k-points, spin-polarised): 44 s on 16 vCPUs (AMD EPYC).", "Together these used 64 vCPU-minutes."]}}